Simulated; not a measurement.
{"step": "cyclo[CH(SiCl3)CHCHCHCH]* → cyclo[CH(SiCl2)CHCHCHCH]* + Cl*", "face": "NiSi₂(111)", "about": "Part of a network of reactions for the thermal atomic layer deposition of NiSi2 on itself. The slab was cut from the crystal at rev-vdW-DF2's lattice (a = 5.437 Å), and is 10.9 Å thick, with its lowest 50% of atoms held and Si outermost. In rev-vdW-DF2 it had the lowest surface energy of 18 endings of 9 low-index faces that aren't polar, each in its smallest cell, at chemical potentials midway between those of the film's equilibria with its two neighbouring solids. In rev-vdW-DF2's tests of this slab with Cl, CO and an adatom, a finer k-mesh than the energies' moved an energy of adsorption by up to 0.02 eV (2.5%), a wider cell (where the site was the same) by 0.009 eV (1.1%), and more held layers by 0.01 eV (1.2%), where the percentages are of those energies' mean size.", "method": "Plane-wave PAW DFT in our DFT code. rev-vdW-DF2 made the structures and vibrations, from starts that learned potentials proposed, and r²SCAN+rVV10, optB88-vdW and RPBE are single points on those structures. optB88-vdW is close kin to rev-vdW-DF2, so their agreement shows little, and RPBE has no dispersion, so it binds large fragments too weakly. A star marks what is adsorbed. Each fragment is alone in its cell on a clean face, where a film that grows is crowded and rough. Energies are electronic, with no zero-point energy unless they say so. The slab is Ni36Si72, with its lowest 54 atoms held, in a cell of 1.15 nm² by 30 Å, with a dipole correction. Its k-mesh is 2×2 shifted for structures and 3×3 shifted for energies, which are extrapolated from a Gaussian smearing of 0.2 eV. Each energy had a search for lower electronic states. rev-vdW-DF2's also tested for a magnet, and the other methods have spin only where it found one. Wavenumbers are with the slab held still, so by the reduced mass the stretch of a bond to one of its atoms is too low, by up to about half where that atom is much the lighter. Reactants and products are each at their lowest found, and apart, from runs that aren't among those timed here. For a metal complex that any cycle doses, a whole silane, H2, O2, O3 and N2O, that is only among the forms in which it lands from the gas. Free molecules and solids were relaxed in rev-vdW-DF2 too, in cells and meshes of their own, and each method has one cutoff for them and the slab. Atoms count as bonded within 1.22 times the sum of their covalent radii plus 0.1 Å, and hollows of different stacking aren't told apart.", "search": "The learned potential PET-MAD began 18 scans and 40 guesses with the bonds half made, and refined the lowest, which it also tried at 24 other places. Another learned potential climbed from 32 copies of the lowest tops. DFT tried 2 of the lowest paths, and a lower one may exist. Moves between sites and conformers are taken to be faster than the step. One calculator jumped between all these structures, which is the likely cause of any warning on its trajectory's energy.", "known_errors": ["Against 15 barriers of small molecules on Ru, Rh, Ir and NiAl, derived from measurements (three are those of functionals that match molecular beams, one of them RPBE), the mean absolute error was 0.41 eV (46% of the mean size) in rev-vdW-DF2, 0.50 (55%) in r²SCAN+rVV10, 0.35 (39%) in optB88-vdW and 0.16 (18%) in RPBE. On average rev-vdW-DF2 put the 7 from the gas 0.56 eV (77%) too low, the 5 splittings on the surface 0.29 eV (31%) too low and the 3 recombinations 0.28 eV (22%) too high. In rev-vdW-DF2, 29 differences between them of over 0.2 eV (0.87 on average) were 58% off, and 86% had the right sign. So rev-vdW-DF2 missed our pass mark (0.2 eV and 25%, with differences under 50% off and 85% right in sign). RPBE met it. Trends between faces are barely tested. No measured case had a halogen, a precursor or a large ligand, or was on Mo or a silicide.", "A random 162 steps were searched again on PET-MAD alone, about three times as hard and from another seed. In rev-vdW-DF2 its top was over 0.1 eV lower (about 14% of a typical barrier) in 24, and that much higher in 11. Only 10 of the lower ones were converged saddles that lead to the products, and those were at most 0.5 eV lower.", "As a test of the program alone, VASP made r²SCAN+rVV10 single points on the same structures for 1099 steps of smaller fragments without spin. Its barriers differed from our DFT code's by a mean 0.004 eV (0.6% of their mean size), and by at most 0.03."], "outcome": "The top is a saddle that was converged on DFT's forces, with a negative curvature along its mode. DFT relaxations from its two sides gave the structures before and after it. Those could stop at 0.05 eV/Å, so either may be a shelf and no true minimum.", "top_above_the_reactants_eV": {"rev-vdW-DF2": 1.34, "r²SCAN+rVV10": 1.56, "optB88-vdW": 1.36, "RPBE": 1.68, "range": "0.34 eV, 23% of their mean size (0.22 eV without RPBE)"}, "top_above_the_free_molecule_eV": {"rev-vdW-DF2": -0.15, "r²SCAN+rVV10": -0.09, "optB88-vdW": -0.21, "RPBE": 1.5, "range": "1.71 eV, 351% of their mean size (0.12 eV without RPBE)", "signs": "differ, but only by RPBE's"}, "reaction_energy_eV": {"rev-vdW-DF2": -0.7, "r²SCAN+rVV10": -0.81, "optB88-vdW": -0.71, "RPBE": -0.46, "range": "0.35 eV, 52% of their mean size (0.11 eV without RPBE)", "signs": "agree"}, "rates": {"about": "By transition-state theory, at kT/h over the highest in free energy of the top and the two sides, with no tunnelling, diffusion or count of equivalent paths. Where two fragments meet, a constant is per site, and is to be multiplied by both coverages. The adsorbate's atoms vibrate harmonically on a rigid slab, with imaginary modes and those under 50 cm⁻¹ raised to that, which understates the entropy of what is loosely bound.", "°C": [200, 300, 400], "forward": {"rev-vdW-DF2_zero_point_change_to_the_top_eV": -0.03, "rev-vdW-DF2_prefactor_over_the_top_at_300_°C_per_s": "3.4e+12", "log10_rate_constant_per_s": {"rev-vdW-DF2": [-1.4, 1.0, 2.8], "r²SCAN+rVV10": [-3.9, -1.0, 1.1], "optB88-vdW": [-1.7, 0.8, 2.6], "RPBE": [-5.1, -2.0, 0.2], "range": [3.7, 3.0, 2.6], "range_without_RPBE": [2.5, 2.0, 1.7]}}, "backward": {"rev-vdW-DF2_zero_point_change_to_the_top_eV": -0.02, "rev-vdW-DF2_prefactor_over_the_top_at_300_°C_per_s": "4.2e+12", "log10_rate_constant_per_s": {"rev-vdW-DF2": [-8.9, -5.2, -2.5], "r²SCAN+rVV10": [-12.6, -8.1, -5.0], "optB88-vdW": [-9.4, -5.5, -2.8], "RPBE": [-10.1, -6.1, -3.3], "range": [3.7, 2.9, 2.5], "range_without_RPBE": [3.7, 2.9, 2.5]}}, "from_the_gas": {"about": "Of an ideal gas that is trapped at every collision, and then either leaves or takes this step, on 15 sites a nm².", "collisions_per_site_and_s_at_10_Pa": [5700.0, 5200.0, 4800.0], "log10_chance_per_collision": {"rev-vdW-DF2": [-5.3, -5.5, -5.6], "r²SCAN+rVV10": [-6.1, -6.1, -6.1], "optB88-vdW": [-4.8, -5.0, -5.2], "RPBE": [-23.0, -20.0, -18.0], "range": [18.2, 15.0, 12.8], "range_without_RPBE": [1.3, 1.1, 0.9]}}}, "in_rev-vdW-DF2": {"apart": {"cyclo[CH(SiCl3)CHCHCHCH]*": "C to 1 Si (×2)", "Cl*": "Cl to 1 Si", "cyclo[CH(SiCl2)CHCHCHCH]*": "Si to 1 Si; C to 1 Si (×2)"}, "along_the_path": {"before": {"eV_against_the_top_on_the_structures_mesh": -1.38, "parting_Cl1–Si2_Å": 2.06, "bonded": "C to 1 Si (×2)"}, "top": {"eV_against_the_top_on_the_structures_mesh": 0.0, "parting_Cl1–Si2_Å": 2.38, "bonded": "Cl to 1 Si; Si to 1 Si; C to 1 Si (×2)"}, "after": {"eV_against_the_top_on_the_structures_mesh": -1.26, "parting_Cl1–Si2_Å": 4.4, "bonded": "Cl to 1 Si; Si to 1 Si; C to 1 Si (×2)"}}, "at_the_top": {"bonds_to_the_slab_Å": {"Cl1–Si(s)": [2.63], "Si2–Si(s)": [2.61], "C7–Si(s)": [1.99], "C13–Si(s)": [2.03]}, "own_bonds_Å": {"Cl1–Si2": 2.38, "Si2–Cl3": 2.12, "Si2–Cl4": 2.11, "Si2–C5": 1.91, "C5–C7": 1.54, "C7–C9": 1.49, "C9–C11": 1.35, "C5–C13": 1.54, "C11–C13": 1.49}, "bader_charge_e": -1.33, "bader_charges_e": {"Cl1": -0.62, "Si2": 2.28, "Cl3": -0.72, "Cl4": -0.72, "C5": -0.62, "C7": -0.52, "C9": -0.04, "C11": -0.03, "C13": -0.48}, "work_function_eV": {"clean": 4.74, "with_it": 5.28}, "largest_move_of_a_slab_atom_Å": 0.17, "wavenumbers_cm-1": "146i 35 55 60 91 118 133 139 157 194 211 225 271 309 343 411 449 483 602 675 738 754 776 899 912 929 963 1010 1019 1040 1089 1181 1197 1211 1228 1314 1533 2848 2947 2962 3086 3106", "structure_Å": "Cl1 0.00 0.00 2.35; Si2 -2.25 0.73 2.59; Cl3 -4.05 -0.33 2.96; Cl4 -1.80 1.09 4.62; C5 -2.43 2.49 1.87; H6 -2.46 2.15 0.82; C7 -1.21 3.44 1.98; H8 -0.36 3.06 2.56; C9 -1.80 4.70 2.52; H10 -1.19 5.54 2.83; C11 -3.15 4.65 2.57; H12 -3.79 5.46 2.93; C13 -3.69 3.37 2.06; H14 -4.51 2.93 2.66; Si(s) 1.24 0.12 0.03; Si(s) -2.48 0.06 0.08; Si(s) -0.64 3.51 0.07; Si(s) -4.36 3.47 0.15"}}, "notes": ["cyclo[CH(SiCl3)CHCHCHCH]* is taken as it lands from the gas, with no full bond from its Si to the slab. A form with one may be much lower, and may be the one in which it lands on another face."], "run_times": ["a search for a fragment's poses with the learned potential PET-MAD (122 atoms): 1,440 s on 16 vCPUs (AMD EPYC).", "a search for a step's saddles with the learned potential PET-MAD (122 atoms): 1,236 s on 16 vCPUs (AMD EPYC).", "rev-vdW-DF2 search for a saddle and its ends in our DFT code, with the learned potential PET-MAD choosing the steps, 2 runs (122 atoms): 849 to 1,103 s each on 16 vCPUs (AMD EPYC).", "rev-vdW-DF2 relaxation of a slab in our DFT code (108 atoms): 33 s on 16 vCPUs (AMD EPYC).", "rev-vdW-DF2 single point on a slab in our DFT code, with a search for lower electronic states, 3 runs (108 to 122 atoms): 26 to 503 s each on 16 vCPUs (AMD EPYC).", "r²SCAN+rVV10 single point on a slab in our DFT code, with a search for lower electronic states, 2 runs (108 to 122 atoms): 154 to 360 s each on 16 vCPUs (AMD EPYC).", "optB88-vdW single point on a slab in our DFT code, with a search for lower electronic states, 2 runs (108 to 122 atoms): 47 to 78 s each on 16 vCPUs (AMD EPYC).", "RPBE single point on a slab in our DFT code, with a search for lower electronic states, 2 runs (108 to 122 atoms): 34 to 73 s each on 16 vCPUs (AMD EPYC).", "searches for saddles and their ends with a learned potential, and not DFT (122 atoms): 25 s on one shared H100.", "rev-vdW-DF2 force constants of an adsorbate by finite differences in our DFT code, 3 runs (122 atoms): 510 to 741 s each on 16 vCPUs (AMD EPYC)."]}